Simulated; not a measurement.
{"formula": "Ca2Cu2Si", "space_group": "C2/c", "property": "optical response and colour of a metal", "method": {"name": "r²SCAN", "program": "dft", "known_error": "In our tests on 21 metals, its reflectance near 633 nm missed the measured one by 4 percentage points in the median, but by 19 to 28 in copper, TiN and AuAl₂, and in an earlier test by 38 in VN."}, "notes": ["The spectrum is that of independent particles, without local fields or spin–orbit coupling. The free electrons' damping isn't calculated, but taken as 0.1 eV. The transitions between bands are smeared by 0.1 eV, and their lifetimes, which would smooth peaks and dips, are left out.", "A reflectance is a flat surface's at normal incidence, and the colour is that of its mirror reflection in daylight. They and ε are means over polarisations. The film is free-standing and has that mean ε, and the sunlight is AM1.5G. The sphere is far smaller than the wavelength, and a value for a range is a mean over photon energy.", "r²SCAN puts the filled d bands of Cu too high, so any transitions from them begin too low, in a true metal by some tenths of an eV.", "The lowest plasmon is taken as the first energy at which ε₁ rises through zero with an ε₂ under 2, or under 5 if that zero is sharp. The strongest peak of energy loss can lie far higher. Over 8 eV ε₁ often grazes zero, so the plasmon can be many eV wide, and another zero could have counted. Its energy hasn't been tested against measurement."], "structure": {"cell": {"a": 9.236, "b": 5.514, "c": 7.836, "beta": 102.12}, "sites": [["Ca", "8f", 0.1535, 0.1235, 0.1558], ["Cu", "8f", 0.1246, 0.3745, 0.5015], ["Si", "4e", 0, 0.6254, 0.25]], "relaxed_in": "r²SCAN", "starting_structure": "a calculated one from the Alexandria database"}, "values": {"unscreened_plasma_energy_of_free_electrons_eV": 2.08, "least_unscreened_plasma_energy_over_polarisations_eV": 1.52, "polarisation_of_plasmon_and_onset": "in the direction in which the crystal conducts best", "lowest_plasmon_eV": 12.57, "interband_onset_eV": null, "reflectance_percent": {"450 nm": 53, "550 nm": 58, "633 nm": 60, "650 nm": 59}, "permittivity_at_633_nm": {"ε1": -5.3, "ε2": 18}, "interband_ε2": {"0.5 eV": 56, "0.75 eV": 46, "1 eV": 41, "1.25 eV": 32, "1.5 eV": 24, "2 eV": 17, "3 eV": 7.5, "5 eV": 5.4}, "plasmonic_quality_−ε1/ε2_at_633_nm": 0.3, "colour_CIELAB": {"L*": 81, "a*": 0, "b*": 5, "C*": 5}, "sunlight_absorbed_by_an_opaque_piece_percent": 42, "daylight_through_a_10_nm_film_percent": 30, "width_of_hyperbolic_range_eV": 0.0, "absorption_of_a_small_sphere_in_water_um2_per_um3": {"400 to 700 nm": 24, "700 to 1350 nm": 5.3}, "mean_interband_ε2_from_800_to_2500_nm": 39}, "ground_state": {"method": "r²SCAN", "program": "dft", "energy_above_hull_meV_per_atom": 27, "magnetic_order": "none"}, "notes_on_the_results": {"notes": ["The free electrons' plasma energy is 2.08 eV (2.5 at 15° from c, 2.1 at 27° from a and 1.5 along b). The plasmon is given for light polarised in the direction in which the crystal conducts best. That polarisation's ε₁ first rises through zero at 0.26 eV, but with an ε₂ of 92 that is too damped to count as a plasmon. The lowest zero that is sharp, or has little loss, is the plasmon at 12.57 eV.", "For light polarised in the direction in which the crystal conducts best, the ε₂ of the transitions between bands is already over 1 at 0.3 eV, the lowest energy that is looked at, so no onset is given. A clear window, in which it stays under 1 just above the plasmon, is looked for only where the plasmon lies under 5 eV.", "At 633 nm, by axis, ε is −14 + 16i at 15° from c, −4.9 + 18i at 27° from a and 3.0 + 19i along b. Depending on the polarisation, the reflectance runs from 50 to 70%, a contrast of 20 points.", "The absorption of a small sphere of it in water has no strong, clear peak between 0.5 and 5 eV, but rises to 81 μm² per μm³ by 5 eV. The sphere's plasmon needs ε₁ near −3.5 and a small ε₂.", "From 3.27 eV to 4.72 eV, ε₁ is negative for one polarisation and positive for another, and that is the widest of several such stretches. But to count as hyperbolic it has to be larger in size than ε₂ in both, and no such range is 0.05 eV wide. Within that stretch it comes nearest at 3.48 eV, where ε is −3.2 + 6.7i along a and 1.9 + 5.8i perpendicular to the ab plane."]}, "run_times": {"this_property": ["r²SCAN single point with independent-particle optics (10 atoms, 300 k-points, 150-point k-mesh for the optics, 140 bands, k·p interpolation between the k-points): 2.3 min on 4 vCPUs (AMD EPYC)."]}}